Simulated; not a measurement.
{"title": "First ligand exchange, on amorphous SiO₂ with 4.1 OH per nm²: SiMe₂(NMe₂)₂ binds at O–H and loses NMe₂ as HNMe₂", "sort": "first ligand exchange", "process": "Steps of this sort occur in an inhibitor's adsorption for area-selective deposition. These molecules and this surface are one of many combinations that were calculated for comparison, and need not be a working process.", "equation": "O–H* + SiMe₂(NMe₂)₂ → O–SiMe₂(NMe₂)* + HNMe₂", "notation": "A star marks what is bound to the surface. Me is methyl and NMe₂ is dimethylamido.", "surface": "amorphous SiO₂ with 4.1 OH per nm²", "molecules": ["SiMe₂(NMe₂)₂, bis(dimethylamino)dimethylsilane", "HNMe₂, dimethylamine"], "series": [{"series": "on several surfaces: SiMe₂(NMe₂)₂ binds at X–H and loses NMe₂ as HNMe₂", "what_changes": "the surface", "here": "amorphous SiO₂ with 4.1 OH per nm²"}, {"series": "on amorphous SiO₂ with 4.1 OH per nm²: SiMe₂L₂ binds at O–H and loses L as HL", "what_changes": "the ligand L", "here": "NMe₂"}, {"series": "on amorphous SiO₂ with 4.1 OH per nm²: a precursor of Si binds at O–H and loses NMe₂ as HNMe₂", "what_changes": "the rest of the precursor", "here": "SiMe₂(NMe₂)₂"}, {"series": "on amorphous SiO₂ with 4.1 OH per nm²: SiMe₂(NMe₂)₂ binds at O–H and loses L as HL", "what_changes": "which ligand L reacts", "here": "NMe₂"}, {"series": "on amorphous SiO₂ with 4.1 OH per nm²: SiMe₂(NMe₂)₂ loses one NMe₂ after another, the first as it arrives from the gas", "what_changes": "the number of ligands already lost", "here": 0}], "method": {"slab": "The slab was cut from a glass that the learned potential PET-MAD-S 1.6 quenched from the melt, and that r²SCAN+rVV10 relaxed to zero stress. Its lower part is held, and the cut bonds there are capped with H or OH. That potential chose which silanols to condense, and annealed the top, and r²SCAN+rVV10 then chose among several forms. This is one patch of 1.5 nm² of one glass, whose sites differ from each other and from other patches'. It has strained small rings, and hollows about 5 Å deep. For this record DFT relaxed all but the 34 held atoms of the slab's 101 (Si₂₉H₁₂O₆₀), in a periodic cell of 12.05 by 12.04 Å at 91° (1.45 nm²) that is 27.5 Å high.", "dft": "Plane-wave PAW DFT in our DFT code, with a cutoff of 540 eV (around which the plane waves fade out), the Γ point alone, Gaussian smearing of 0.01 eV and a dipole correction. Each gas is one molecule in a box, at the same cutoff. Structures were converged on r²SCAN+rVV10's own forces, to 0.03 eV/Å unless a doubt says otherwise, by our optimiser, in which a learned potential only chooses the next point. Each energy is then a single point with a search for lower electronic states, magnetic ones included. The values in HSE06-D3(BJ), rev-vdW-DF2, RPBE and ωB97M-V are such single points on r²SCAN+rVV10's structures, and not those methods' own minima or saddles. RPBE has no dispersion term, so can put a state that dispersion binds, as it does a large adsorbed molecule, far too high.", "search": "Paths were searched with the potential PET-MAD (PET-MAD-S 1.6, learned from r²SCAN without spin), with D3(BJ) added. From 14 choices of reacting atoms it relaxed 281 poses with the bonds half made, tried to climb from 35 of them to saddles, and drove the bonds from 20 other starts, and found 32 paths, repeats included. The choices were of these sorts: at an OH bonded to one Si, with that group's own hydrogen; at an OH bonded to one Si, whose proton is passed on by an OH bonded to one Si. A second learned potential made 189 further searches for saddles and relaxed 200 poses of the adsorbed gas. 3 of the lowest paths were then tried in DFT. The record gives one that runs downhill from the gas if there is one, and otherwise the lowest, preferring those without side reactions. Each saddle has a negative curvature in DFT, and was followed down on both sides. A lower path, or another reaction altogether, may exist. Any barrier between the gas and the path's start wasn't searched for in DFT.", "zero_point_terms": "They are harmonic, from the vibrations of 15 atoms at and around the reacting bonds, with all the others held. Each is for r²SCAN+rVV10's own states, and needn't suit a method whose value is between others. None is given for a value whose free molecule isn't wholly among those atoms.", "warnings": "The optimiser's points go through the program's interface for dynamics, which can warn of a trajectory's energy whenever the search jumps to an unrelated structure. A real change of electronic state at a given structure shows against its single point, and is then listed as a doubt."}, "known_errors": ["This sort of step missed our check against measurements. Against 4 measured apparent activation energies, of silanes with silica's OH and of water with Al–CH₃, with zero-point terms added, r²SCAN+rVV10 was off by 0.27 eV on average (31% of their mean size), and too low in 2. On the same structures the error was 0.26 eV (30%) in HSE06-D3(BJ), 0.28 eV (33%) in rev-vdW-DF2, 0.48 eV (56%) in RPBE. Of 5 differences over 0.3 eV between those cases, r²SCAN+rVV10 had the right sign in 3, and was off by 0.45 eV (55%) on average. One reference was measured in supercritical CO₂, and one is our slope through two measured rates. No barrier of a metal precursor, or on a nitride, was checked. As a rough test of energies, one molecule's ligand exchanges in r²SCAN+rVV10 released this share of a whole cycle's measured heat, which includes the film's condensation: 72% for Al₂O₃.", "In 97 random steps of this kind, searched with one potential, a second search with twice the tries found a path more than 0.1 eV lower, or one with no barrier, in 16, where barriers averaged 0.9 eV. Three slower ones hadn't ended, and neither search can find a mechanism that wasn't among its routes.", "On our structures, mostly of non-metals, VASP's single points repeated 133 of r²SCAN+rVV10's barriers to 0.008 eV on average (1% of their mean size), and 159 reaction energies to 0.012 eV (1%). A finer k-mesh moved such values by under 0.01 eV on average (under 1%), and by 0.17 eV at most.", "Energies are electronic ones, extrapolated to no smearing, with no zero-point, thermal or entropy terms and no spin–orbit coupling. They hold for this slab and coverage, and the slab's size wasn't varied for this case."], "doubts": ["Some of these results are doubtful; see the notes after them."], "reacting_bonds": {"site_and_mechanism": "at an OH bonded to one Si, whose proton is passed on by an OH bonded to one Si", "bonds_to_form": ["H99–N112", "Si102–O96", "H97–O98"], "bonds_to_break": ["O98–H99", "O96–H97"], "bonds_free_to_break_or_stay": ["Si102–N112"]}, "outcome": "Two saddles were found on the path. The path's largest rise is from the path's end to the products apart.", "values": [{"quantity": "barrier, for a later part of the step", "definition": "The energy of saddle 2 less that of the path's start. It's the path's largest rise from a minimum to a later saddle. In RPBE, another of the path's saddles or minima gives a larger value, which is the one given.", "eV": {"r²SCAN+rVV10": 0.6, "HSE06-D3(BJ)": 0.67, "rev-vdW-DF2": 0.65, "RPBE": 1.31, "ωB97M-V": 0.55}, "agreement": "The slab's 4 methods with dispersion span 0.12 eV, or 20% of r²SCAN+rVV10's value.", "zero_point_term_to_add_eV": {"r²SCAN+rVV10": 0.04}}, {"quantity": "saddle's energy from the gas, for a later part of the step", "definition": "The energy of saddle 2 less that of the reactants apart. It's negative where the saddle lies below the gas's level.", "eV": {"r²SCAN+rVV10": -0.75, "HSE06-D3(BJ)": -0.68, "rev-vdW-DF2": -0.66, "RPBE": 1.13, "ωB97M-V": -0.75}, "agreement": "The slab's 4 methods with dispersion agree on the sign, and span 0.09 eV, or 12% of r²SCAN+rVV10's value. RPBE, without dispersion, has the opposite sign to r²SCAN+rVV10."}, {"quantity": "reverse barrier, for a part of the step, with further reactions", "definition": "The energy of saddle 2 less that of the path's end. It's the largest such rise on the way back from the path's end. It isn't that of the equation as written, since other bonds have changed too (in the path's end, H95–N121 formed).", "eV": {"r²SCAN+rVV10": 1.07, "HSE06-D3(BJ)": 1.06, "rev-vdW-DF2": 1.03, "RPBE": 1.04, "ωB97M-V": 1.1}, "agreement": "The slab's 4 methods with dispersion span 0.07 eV, or 7% of r²SCAN+rVV10's value.", "zero_point_term_to_add_eV": {"r²SCAN+rVV10": -0.08}}, {"quantity": "largest rise, with further reactions", "definition": "Each method's own largest rise from one state to a later one, between the reactants and the products, among the states that it calculated. In r²SCAN+rVV10 it's from the path's end to the products apart. It isn't that of the equation as written, since other bonds have changed too (in the surface after the step, H95–N121 formed; in the path's end, H95–N121 formed).", "eV": {"r²SCAN+rVV10": 0.87, "HSE06-D3(BJ)": 0.8, "rev-vdW-DF2": 0.77, "RPBE": 1.31, "ωB97M-V": 0.97}, "agreement": "The slab's 4 methods with dispersion span 0.20 eV, or 23% of r²SCAN+rVV10's value."}, {"quantity": "adsorption energy", "definition": "The energy of the adsorbed complex less that of the reactants apart. It's negative where the gas binds, before it reacts. Only places near the reacting sites were searched.", "eV": {"r²SCAN+rVV10": -1.3, "HSE06-D3(BJ)": -1.28, "rev-vdW-DF2": -1.23, "RPBE": -0.18, "ωB97M-V": -1.21}, "agreement": "The slab's 4 methods with dispersion agree on the sign, and span 0.09 eV, or 7% of r²SCAN+rVV10's value. RPBE, without dispersion, has the same sign as r²SCAN+rVV10."}, {"quantity": "reaction energy, with further reactions", "definition": "The energy of the products apart less that of the reactants apart. It's negative where the step releases energy. The surface after was relaxed from this path's end, and may not be in its lowest form. It isn't that of the equation as written, since other bonds have changed too (in the surface after the step, H95–N121 formed).", "eV": {"r²SCAN+rVV10": -0.95, "HSE06-D3(BJ)": -0.95, "rev-vdW-DF2": -0.92, "RPBE": -0.36, "ωB97M-V": -0.88}, "agreement": "The slab's 4 methods with dispersion agree on the sign, and span 0.07 eV, or 7% of r²SCAN+rVV10's value. RPBE, without dispersion, has the same sign as r²SCAN+rVV10."}, {"quantity": "reaction energy to the lowest product found", "definition": "The same equation's energy, to the lowest product of a separate search over sites and conformers, which a learned potential proposed and DFT relaxed. No path to that product was calculated. This case's series take this value. Its route or site, before it relaxed: at an OH bonded to one Si, with that group's own hydrogen. In it O92 is bonded to Si71 and Si102; Si102 is bonded to O92, N112, C103 and C107.", "eV": {"r²SCAN+rVV10": -1.47, "HSE06-D3(BJ)": -1.49, "rev-vdW-DF2": -1.4, "RPBE": -0.87, "ωB97M-V": -1.41}, "agreement": "The slab's 4 methods with dispersion agree on the sign, and span 0.09 eV, or 6% of r²SCAN+rVV10's value. RPBE, without dispersion, has the same sign as r²SCAN+rVV10."}, {"quantity": "reaction energy before anything leaves, with further reactions", "definition": "The energy of the path's end less that of the reactants apart. It isn't that of the equation as written, since other bonds have changed too (in the path's end, H95–N121 formed).", "eV": {"r²SCAN+rVV10": -1.82, "HSE06-D3(BJ)": -1.74, "rev-vdW-DF2": -1.69, "RPBE": 0.09, "ωB97M-V": -1.85}, "agreement": "The slab's 4 methods with dispersion agree on the sign, and span 0.16 eV, or 9% of r²SCAN+rVV10's value. RPBE, without dispersion, has the opposite sign to r²SCAN+rVV10."}, {"quantity": "desorption energy of what leaves, with further reactions", "definition": "The energy of the products apart less that of the path's end. It includes the surface's relaxation afterwards, and no barrier to it was searched for. It isn't that of the equation as written, since other bonds have changed too (in the surface after the step, H95–N121 formed; in the path's end, H95–N121 formed).", "eV": {"r²SCAN+rVV10": 0.87, "HSE06-D3(BJ)": 0.8, "rev-vdW-DF2": 0.77, "RPBE": -0.44, "ωB97M-V": 0.97}, "agreement": "The slab's 4 methods with dispersion agree on the sign, and span 0.20 eV, or 23% of r²SCAN+rVV10's value. RPBE, without dispersion, has the opposite sign to r²SCAN+rVV10."}], "notes": ["No rate is given, since the barrier or the vibrations that were calculated don't support one."], "states": {"about": "All of these are r²SCAN+rVV10's, unless a key names another method. An atom's number is its place in the cell, and a bonded neighbour is any atom within about 1.3 times the sum of the covalent radii, which at a saddle can be a mere contact. Energies count from the surface before the step, with any arriving gas far away. An imaginary wavenumber is from DFT's curvature along a direction that the optimiser's model gave, so its size is a lower limit. Stiff vibrations are the harmonic ones above 1300 cm⁻¹, of the atoms around the reacting bonds alone. A slab's gap and edges are those of the whole thin slab at its k-points, surface states and underside included, so they aren't the material's own. Where a molecule has no bound empty level, its LUMO is a state of its box. The dipole is the whole cell's, and is positive where its positive end is on top.", "in_order": [{"state": "the surface before the step", "is": "a minimum", "lengths_Å": {"H97–O98": 2.92, "O98–H99": 0.98, "O96–H97": 0.97}, "stiff_vibrations_per_cm": [3474, 3635, 3649], "bonded_neighbours_Å": {"O96": "H97 0.97, Si72 1.63", "H97": "O96 0.97", "O98": "H99 0.98, Si74 1.59", "H99": "O98 0.98"}, "bader_charges_e": {"O96": -1.46, "H97": 0.64, "O98": -1.49, "H99": 0.66}, "gap_eV": {"r²SCAN+rVV10": 6.22, "HSE06-D3(BJ)": 7.34}, "band_edges_from_the_vacuum_eV": {"r²SCAN+rVV10": {"highest_filled": -8.15, "lowest_empty": -1.93}, "HSE06-D3(BJ)": {"highest_filled": -9.09, "lowest_empty": -1.75}}, "dipole_e_Å": -0.49}, {"state": "the arriving gas", "is": "a molecule of SiC₆H₁₈N₂", "lengths_Å": {"Si102–N112": 1.72}, "bonded_neighbours_Å": {"Si102": "N112 1.72, N121 1.72, C103 1.87, C107 1.87", "N112": "C113 1.45, C111 1.45, Si102 1.72"}, "bader_charges_e": {"Si102": 3.08, "N112": -1.53}, "homo_lumo_gap_eV": {"r²SCAN+rVV10": 4.71, "HSE06-D3(BJ)": 5.07}}, {"state": "the adsorbed complex", "is": "a minimum off the path, the lowest that was found with the gas whole, which may lie at another site", "energy_eV": -1.3, "lengths_Å": {"Si102–N112": 1.75, "N121–H101": 1.6, "N112–H93": 1.72}, "stiff_vibrations_per_cm": [3412, 3507, 3673], "bonded_neighbours_Å": {"H93": "O92 1.00", "H101": "O100 1.04", "Si102": "N112 1.75, N121 1.77, C103 1.86, C107 1.86", "N112": "C113 1.47, C111 1.47, Si102 1.75", "N121": "C122 1.47, C120 1.48, Si102 1.77"}, "bader_charges_e": {"H93": 0.63, "H101": 0.63, "Si102": 3.06, "N112": -1.49, "N121": -1.48, "sum over the atoms from the gas": 0.17}, "gap_eV": {"r²SCAN+rVV10": 4.88, "HSE06-D3(BJ)": 5.78}, "dipole_e_Å": 0.16}, {"state": "the path's start", "is": "a minimum", "energy_eV": -1.35, "lengths_Å": {"H99–N112": 1.08, "Si102–O96": 4.56, "H97–O98": 1.42, "O98–H99": 1.61, "O96–H97": 1.05, "Si102–N112": 1.85}, "stiff_vibrations_per_cm": [1451, 1535, 2133, 2491, 3297], "bonded_neighbours_Å": {"O96": "H97 1.05, Si72 1.60", "H97": "O96 1.05", "O98": "Si74 1.58", "H99": "N112 1.08", "Si102": "N121 1.74, N112 1.85, C107 1.84, C103 1.85", "N112": "H99 1.08, C113 1.49, C111 1.49, Si102 1.85"}, "bader_charges_e": {"O96": -1.55, "H97": 0.67, "O98": -1.55, "H99": 0.51, "Si102": 3.04, "N112": -1.4, "sum over the atoms from the gas": 0.4}, "gap_eV": {"r²SCAN+rVV10": 5.19, "HSE06-D3(BJ)": 6.07}, "dipole_e_Å": 0.29}, {"state": "saddle 1", "is": "a saddle", "energy_eV": -1.19, "lengths_Å": {"H99–N112": 1.04, "Si102–O96": 3.68, "H97–O98": 1.04, "O98–H99": 2.3, "O96–H97": 1.42, "Si102–N112": 1.87}, "angles_deg": {"O98–H99–N112": 132, "Si102–N112–H99": 106, "H97–O96–Si102": 82, "N112–Si102–O96": 54, "H99–O98–H97": 56, "O96–H97–O98": 170}, "imaginary_wavenumber_per_cm": 48, "stiff_vibrations_per_cm": [1341, 1432, 2367, 3126, 3349], "bonded_neighbours_Å": {"O96": "Si72 1.57", "H97": "O98 1.04", "O98": "H97 1.04, Si74 1.59", "H99": "N112 1.04", "Si102": "N121 1.73, N112 1.87, C107 1.85, C103 1.85", "N112": "H99 1.04, C113 1.49, C111 1.49, Si102 1.87"}, "bader_charges_e": {"O96": -1.59, "H97": 0.67, "O98": -1.54, "H99": 0.47, "Si102": 3.04, "N112": -1.36}, "gap_eV": {"r²SCAN+rVV10": 5.11, "HSE06-D3(BJ)": 5.98}, "dipole_e_Å": 0.31}, {"state": "intermediate 1", "is": "a minimum", "energy_eV": -1.23, "lengths_Å": {"H99–N112": 1.08, "Si102–O96": 3.42, "H97–O98": 1.02, "O98–H99": 2.57, "O96–H97": 1.45, "Si102–N112": 1.85}}, {"state": "saddle 2", "is": "a saddle", "energy_eV": -0.75, "lengths_Å": {"H99–N112": 1.02, "Si102–O96": 2.15, "H97–O98": 1.01, "O98–H99": 2.38, "O96–H97": 1.56, "Si102–N112": 1.94}, "angles_deg": {"O98–H99–N112": 126, "Si102–N112–H99": 104, "H97–O96–Si102": 97, "N112–Si102–O96": 75, "H99–O98–H97": 56, "O96–H97–O98": 165}, "imaginary_wavenumber_per_cm": 92, "stiff_vibrations_per_cm": [1302, 1358, 1445, 2555, 2881, 3439], "bonded_neighbours_Å": {"O96": "Si72 1.60, Si102 2.15", "H97": "O98 1.01", "O98": "H97 1.01, Si74 1.59", "H99": "N112 1.02", "Si102": "N121 1.79, N112 1.94, C103 1.86, C107 1.91, O96 2.15", "N112": "H99 1.02, C113 1.48, C111 1.48, Si102 1.94"}, "bader_charges_e": {"O96": -1.6, "H97": 0.66, "O98": -1.52, "H99": 0.45, "Si102": 3.04, "N112": -1.29}, "gap_eV": {"r²SCAN+rVV10": 4.43, "HSE06-D3(BJ)": 5.33}, "dipole_e_Å": -0.09}, {"state": "the path's end", "is": "a minimum", "energy_eV": -1.82, "lengths_Å": {"H99–N112": 1.02, "Si102–O96": 1.66, "H97–O98": 0.98, "O98–H99": 2.13, "O96–H97": 1.88, "Si102–N112": 2.07}, "stiff_vibrations_per_cm": [1302, 1330, 1458, 1503, 2956, 3386, 3538], "bonded_neighbours_Å": {"O96": "Si72 1.66, Si102 1.66", "H97": "O98 0.98", "O98": "H97 0.98, Si74 1.62", "H99": "N112 1.02", "Si102": "O96 1.66, C107 1.86, C103 1.87, N112 2.07, N121 2.08", "N112": "H99 1.02, C111 1.48, C113 1.48, Si102 2.07"}, "bader_charges_e": {"O96": -1.67, "H97": 0.64, "O98": -1.47, "H99": 0.41, "Si102": 3.06, "N112": -1.21}, "gap_eV": {"r²SCAN+rVV10": 5.14, "HSE06-D3(BJ)": 6.05}, "dipole_e_Å": 0.41, "other_bonds_since_the_reactants": "H95–N121 formed, and O94–H95 parted"}, {"state": "the surface after the step", "is": "a minimum", "lengths_Å": {"Si102–O96": 1.64, "H97–O98": 0.97, "O96–H97": 1.79}, "stiff_vibrations_per_cm": [1357, 1487, 1846, 3568], "bonded_neighbours_Å": {"O96": "Si102 1.64, Si72 1.67", "H97": "O98 0.97", "O98": "H97 0.97, Si74 1.61", "Si102": "O96 1.64, N121 1.84, C107 1.84, C103 1.84"}, "bader_charges_e": {"O96": -1.67, "H97": 0.64, "O98": -1.48, "Si102": 3.09}, "gap_eV": {"r²SCAN+rVV10": 5.6, "HSE06-D3(BJ)": 6.48}, "band_edges_from_the_vacuum_eV": {"r²SCAN+rVV10": {"highest_filled": -6.5, "lowest_empty": -0.9}, "HSE06-D3(BJ)": {"highest_filled": -7.26, "lowest_empty": -0.78}}, "dipole_e_Å": 0.41, "other_bonds_since_the_reactants": "H95–N121 formed, and O94–H95 parted"}, {"state": "the leaving gas", "is": "a molecule of C₂H₇N", "lengths_Å": {"H99–N112": 1.01}, "stiff_vibrations_per_cm": [1477, 3513], "bonded_neighbours_Å": {"H99": "N112 1.01", "N112": "H99 1.01, C113 1.45, C111 1.45"}, "bader_charges_e": {"H99": 0.34, "N112": -1.03}, "homo_lumo_gap_eV": {"r²SCAN+rVV10": 5.15, "HSE06-D3(BJ)": 5.61}}]}, "structures": {"about": "Positions in Å of the reacting groups and the atoms that hold them, with the vacuum along +z. The slab is periodic in its plane, so two bonded atoms may be printed a cell apart. The minima and saddles are r²SCAN+rVV10's.", "the path's start": "Si72 8.32 6.30 14.71; Si74 7.34 1.96 14.88; H95 6.54 6.83 15.95; O96 8.60 4.95 15.53; H97 7.95 4.15 15.74; O98 7.11 3.04 16.01; H99 5.75 3.78 15.57; Si102 4.27 4.97 16.97; C103 4.33 3.59 18.20; H104 4.31 3.99 19.22; H105 3.46 2.93 18.10; H106 5.23 2.99 18.09; C107 2.61 5.72 16.70; H108 1.86 4.98 16.44; H109 2.63 6.46 15.89; H110 2.26 6.23 17.60; C111 3.92 2.98 15.05; N112 4.76 4.17 15.38; C113 4.79 5.10 14.22; H114 4.26 2.57 14.10; H115 4.04 2.22 15.82; H116 2.88 3.28 14.96; H117 5.26 4.60 13.38; H118 5.34 6.00 14.46; H119 3.77 5.36 13.95; C120 6.60 5.79 18.15; N121 5.47 6.19 17.30; C122 5.02 7.56 17.61; H123 6.95 4.79 17.87; H124 6.33 5.80 19.21; H125 7.44 6.48 18.00; H126 4.26 7.88 16.90; H127 5.87 8.24 17.52; H128 4.62 7.64 18.62", "saddle 1": "Si72 8.19 6.39 14.76; Si74 7.43 1.85 14.87; H95 6.56 7.36 15.87; O96 7.99 5.16 15.71; H97 7.76 3.78 15.97; O98 7.41 2.81 16.14; H99 6.09 4.58 15.47; Si102 4.59 5.45 17.08; C103 5.10 4.17 18.30; H104 5.13 4.60 19.31; H105 4.39 3.34 18.32; H106 6.09 3.76 18.07; C107 2.77 5.75 16.96; H108 2.20 4.82 16.90; H109 2.49 6.35 16.09; H110 2.42 6.29 17.84; C111 4.40 3.38 15.23; N112 5.06 4.71 15.43; C113 4.77 5.58 14.26; H114 4.71 2.98 14.26; H115 4.71 2.70 16.01; H116 3.32 3.52 15.22; H117 5.19 5.12 13.37; H118 5.23 6.56 14.40; H119 3.70 5.68 14.15; C120 6.60 6.95 18.20; N121 5.46 6.93 17.27; C122 4.75 8.22 17.25; H123 7.19 6.05 18.09; H124 6.28 7.06 19.24; H125 7.25 7.80 17.96; H126 3.96 8.21 16.51; H127 5.45 9.01 16.97; H128 4.32 8.47 18.22", "saddle 2": "Si72 8.17 6.37 14.80; Si74 7.43 1.87 14.84; H95 6.85 7.73 15.76; O96 7.40 5.38 15.78; H97 7.61 3.84 15.97; O98 7.48 2.85 16.09; H99 5.99 4.24 14.89; Si102 5.55 5.52 16.88; C103 6.31 4.47 18.22; H104 5.94 4.86 19.17; H105 5.97 3.44 18.14; H106 7.39 4.46 18.23; C107 3.74 5.54 17.46; H108 3.40 4.53 17.71; H109 3.00 5.96 16.77; H110 3.68 6.13 18.38; C111 4.14 3.48 15.30; N112 5.10 4.61 15.22; C113 4.66 5.59 14.21; H114 4.13 2.97 14.34; H115 4.46 2.79 16.08; H116 3.14 3.86 15.52; H117 4.56 5.10 13.24; H118 5.39 6.39 14.13; H119 3.70 6.01 14.50; C120 6.96 7.57 17.98; N121 5.93 7.26 16.97; C122 4.85 8.24 17.04; H123 7.80 6.89 17.88; H124 6.56 7.50 19.00; H125 7.32 8.59 17.82; H126 4.10 8.04 16.27; H127 5.25 9.23 16.86; H128 4.34 8.25 18.01", "the path's end": "Si72 8.34 6.61 14.69; Si74 7.38 1.91 14.83; H95 7.51 8.13 16.49; O96 7.30 5.73 15.65; H97 7.50 3.88 15.89; O98 7.25 2.96 16.07; H99 5.36 3.89 15.79; Si102 5.95 6.22 16.49; C103 5.76 5.36 18.14; H104 5.37 6.04 18.91; H105 5.12 4.48 18.14; H106 6.74 5.03 18.48; C107 4.82 7.54 15.82; H108 4.19 7.20 15.00; H109 5.41 8.38 15.45; H110 4.16 7.93 16.59; C111 3.46 4.63 15.95; N112 4.87 4.75 15.52; C113 4.91 4.82 14.04; H114 2.99 3.76 15.48; H115 3.39 4.53 17.03; H116 2.91 5.52 15.65; H117 4.50 3.91 13.61; H118 5.93 4.96 13.71; H119 4.30 5.66 13.71; C120 8.26 7.24 18.16; N121 7.11 7.72 17.37; C122 6.42 8.79 18.11; H123 8.74 6.41 17.64; H124 7.93 6.91 19.14; H125 8.99 8.04 18.28; H126 5.73 9.31 17.45; H127 7.14 9.52 18.49; H128 5.87 8.37 18.96"}, "notes_on_the_results": {"doubts": ["At the path's start O98–H99 parted already. No saddle was located for that, and one may lie higher.", "By the path's end, H95–N121 formed, and O94–H95 parted too. The equation doesn't show that, and the energies include it.", "This path's product lies 0.5 eV above the lowest that was found in r²SCAN+rVV10, so the rise to it is this path's alone, and the step's may be far lower."]}, "run_times": ["search for the step's paths with the learned potential PET-MAD and D3(BJ) (128 atoms): 6,289 s on 16 vCPUs (Intel Xeon).", "first guesses at the step's saddles with the learned potential PET-MAD and D3(BJ) (128 atoms): 608 s on 16 vCPUs (AMD EPYC).", "searches for saddles and their ends with a learned potential, and not DFT, 3 runs (128 atoms): 38 to 335 s each on one shared H100.", "turning groups about their bonds, with no energies: 4 s on 4 vCPUs (AMD EPYC).", "relaxations with a learned potential, and not DFT, 2 runs (118 to 128 atoms): 51 to 83 s each on one shared H100.", "checks of the proposed structures with the learned potential PET-MAD and D3(BJ), 2 runs (128 atoms): 59 to 362 s each on 8 vCPUs (Intel Xeon).", "r²SCAN+rVV10 relaxation in our DFT code, with the learned potential PET-MAD choosing the steps, 11 runs (101 to 128 atoms): 30 to 113 s each on 16 vCPUs (AMD EPYC).", "r²SCAN+rVV10 single point in our DFT code, with a search for lower electronic states, 16 runs (101 to 128 atoms): 40 to 110 s each on 16 vCPUs (AMD EPYC, Intel Xeon).", "r²SCAN+rVV10 relaxation of a molecule in our DFT code, with the learned potential PET-MAD choosing the steps, 3 runs (10 to 27 atoms): 26 to 38 s each on 8 vCPUs (AMD EPYC).", "r²SCAN+rVV10 single point of a molecule in our DFT code, with a search for lower electronic states, 3 runs (10 to 27 atoms): 25 to 40 s each on 8 vCPUs (AMD EPYC).", "r²SCAN+rVV10 search for saddles and their ends in our DFT code, with the learned potential PET-MAD choosing the steps, 2 runs (128 atoms): 538 to 4,147 s each on 16 vCPUs (AMD EPYC).", "search for the lowest product with the learned potential PET-MAD and D3(BJ) (128 atoms): 690 s on 16 vCPUs (AMD EPYC).", "rev-vdW-DF2 single point in our DFT code, with a search for lower electronic states, 3 runs (101 to 128 atoms): 30 to 57 s each on 16 vCPUs (AMD EPYC, Intel Xeon).", "RPBE single point in our DFT code, with a search for lower electronic states, 3 runs (101 to 128 atoms): 18 to 38 s each on 16 vCPUs (AMD EPYC, Intel Xeon).", "HSE06-D3(BJ) single point in our DFT code, with a search for lower electronic states, 2 runs (101 to 118 atoms): 15 to 20 s each on one H200.", "ωB97M-V single point in our DFT code, with a search for lower electronic states, 2 runs (101 to 118 atoms): 28 to 30 s each on one H200.", "rev-vdW-DF2 single point of a molecule in our DFT code, with a search for lower electronic states, 2 runs (10 to 27 atoms): 25 to 29 s each on 8 vCPUs (AMD EPYC).", "RPBE single point of a molecule in our DFT code, with a search for lower electronic states, 2 runs (10 to 27 atoms): 18 to 19 s each on 8 vCPUs (AMD EPYC, Intel Xeon).", "HSE06-D3(BJ) single point of a molecule in our DFT code, with a search for lower electronic states (27 atoms): 12 s on one H200.", "ωB97M-V single point of a molecule in our DFT code, with a search for lower electronic states (27 atoms): 15 s on one H200.", "HSE06-D3(BJ) single point of a molecule in our DFT code, with a search for lower electronic states (10 atoms): 32 s on 8 vCPUs (AMD EPYC).", "ωB97M-V single point of a molecule in our DFT code, with a search for lower electronic states (10 atoms): 110 s on 8 vCPUs (Intel Xeon).", "rev-vdW-DF2 single points on 5 structures in our DFT code, with a search for lower electronic states (128 atoms): 229 s on 16 vCPUs (AMD EPYC).", "RPBE single points on 5 structures in our DFT code, with a search for lower electronic states (128 atoms): 173 s on 16 vCPUs (Intel Xeon).", "HSE06-D3(BJ) single points on 5 structures in our DFT code, with a search for lower electronic states (128 atoms): 65 s on one H200.", "ωB97M-V single points on 5 structures in our DFT code, with a search for lower electronic states (128 atoms): 135 s on one H200.", "r²SCAN+rVV10 force constants by finite differences in our DFT code, 7 runs (101 to 128 atoms): 659 to 1,380 s each on 16 vCPUs (AMD EPYC, Intel Xeon).", "r²SCAN+rVV10 force constants by finite differences in our DFT code, 2 runs (10 to 27 atoms): 116 to 480 s each on 8 vCPUs (AMD EPYC).", "HSE06-D3(BJ) single point in our DFT code, with a search for lower electronic states (128 atoms): 19 s on one H100.", "ωB97M-V single point in our DFT code, with a search for lower electronic states (128 atoms): 26 s on one H100."]}